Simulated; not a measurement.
{"formula": "K4Ru2OCl10", "space_group": "I4/mmm", "property": "phonon spectrum", "method": {"name": "harmonic phonons by finite displacements in r²SCAN+rVV10", "program": "The DFT code for the forces and phonopy 4.13 for the interpolation, with our own scripts for the force constants and sums", "known_error": "In our tests of r²SCAN on insulators without moments, the highest optical frequency at Γ, without any longitudinal shift, was typically 1.3% from the measured one (91 crystals) and the entropy at 298 K 1.2% (62), with nine in ten within about 6 and 4%, but one soft polar mode was 30% too low."}, "notes": ["The force constants are from frozen waves at 4 distinct wavevectors, on a superlattice that is at least 14 Å across.", "The LO–TO splitting is from Born charges and ε∞ found by perturbation theory with r²SCAN.", "The optical frequencies at Γ are without the shift of the longitudinal modes.", "The sums over the modes are given whether or not the crystal survives to each temperature, and leave out anharmonicity and thermal expansion.", "An instability between the calculated wavevectors could be missed, as could a weak one to a uniform strain.", "The Debye temperature is that of a Debye spectrum with the same mean frequency, and can lie far from the usual one, which rests on the sound waves.", "The dispersion's lines are in the reciprocal axes of the conventional cell, and run from Γ up to the wave that doubles the primitive cell. A point with * is interpolated, which is least sure for the lowest branches, and can make a real mode imaginary. At ζ = 0 the longitudinal modes have their shift for that direction.", "Wavevectors q are in the reciprocal axes of the conventional cell."], "caution": "The crystal's structure or ground state is in some doubt; see the notes after the results.", "values": {"has_imaginary_modes": false, "highest_frequency_cm-1": 959, "optical_frequencies_at_gamma_cm-1": [52, 52, 68, 68, 71, 71, 79, 79, 85, 88, 90, 92, 92, 97, 108, 108, 111, 127, 127, 135, 144, 152, 156, 171, 171, 177, 177, 180, 188, 190, 191, 191, 198, 198, 269, 272, 279, 288, 294, 305, 305, 319, 319, 326, 366, 511, 511, 955], "highest_longitudinal_frequency_at_gamma_cm-1": 959, "frequencies_at_zone_boundary_cm-1": {"q = (1/2, 0, 1/2)": [37, 38, 45, 53, 62, 63, 67, 68, 69, 81, 81, 86, 87, 94, 97, 98, 101, 116, 117, 117, 125, 126, 127, 137, 153, 160, 165, 174, 174, 177, 180, 186, 187, 188, 194, 194, 201, 272, 275, 277, 284, 292, 296, 309, 316, 320, 341, 370, 510, 511, 951], "q = (0, 0, 1)": [39, 39, 45, 45, 50, 50, 53, 72, 72, 82, 82, 84, 88, 89, 101, 101, 101, 108, 108, 111, 126, 126, 136, 139, 155, 157, 162, 162, 180, 180, 181, 189, 190, 192, 192, 199, 199, 270, 271, 276, 280, 299, 305, 305, 318, 318, 337, 379, 509, 509, 955], "q = (1/2, 1/2, 0)": [42, 44, 49, 57, 60, 63, 67, 73, 81, 82, 82, 84, 85, 93, 101, 108, 109, 109, 110, 118, 122, 124, 138, 143, 164, 165, 166, 167, 169, 176, 181, 181, 181, 190, 191, 194, 197, 270, 270, 283, 289, 291, 302, 303, 317, 317, 330, 368, 509, 511, 949]}, "dispersion_cm-1": {"(ζ, 0, 0)": {"ζ = 0": [0, 0, 0, 52, 52, 68, 71, 71, 76, 79, 84, 85, 88, 90, 92, 92, 97, 108, 111, 116, 127, 131, 135, 144, 152, 156, 171, 171, 177, 179, 182, 188, 190, 191, 191, 198, 199, 269, 272, 279, 288, 294, 305, 305, 319, 326, 335, 366, 511, 512, 955], "ζ = 1/2*": [36, 37, 52, 53, 59, 63, 66, 67, 69, 76, 86, 87, 90, 93, 94, 98, 103, 115, 117, 118, 122, 127, 128, 136, 154, 161, 163, 174, 174, 176, 180, 186, 187, 188, 194, 195, 201, 271, 275, 277, 284, 293, 296, 309, 311, 331, 334, 370, 510, 511, 951], "ζ = 1": [39, 39, 45, 45, 50, 50, 53, 72, 72, 82, 82, 84, 88, 89, 101, 101, 101, 108, 108, 111, 126, 126, 136, 139, 155, 157, 162, 162, 180, 180, 181, 189, 190, 192, 192, 199, 199, 270, 271, 276, 280, 299, 305, 305, 318, 318, 337, 379, 509, 509, 955]}, "(ζ, ζ, 0)": {"ζ = 0": [0, 0, 0, 52, 52, 68, 71, 71, 76, 79, 84, 85, 88, 90, 92, 92, 97, 108, 111, 116, 127, 131, 135, 144, 152, 156, 171, 171, 177, 179, 182, 188, 190, 191, 191, 198, 199, 269, 272, 279, 288, 294, 305, 305, 319, 326, 335, 366, 511, 512, 955], "ζ = 1/4*": [32, 36, 47, 52, 52, 61, 67, 68, 74, 78, 84, 87, 92, 92, 97, 102, 103, 109, 112, 117, 119, 131, 133, 137, 157, 162, 169, 171, 173, 179, 181, 184, 185, 190, 192, 196, 198, 270, 275, 278, 283, 292, 305, 307, 318, 326, 329, 367, 511, 511, 952], "ζ = 1/2": [42, 44, 49, 57, 60, 63, 67, 73, 81, 82, 82, 84, 85, 93, 101, 108, 109, 109, 110, 118, 122, 124, 138, 143, 164, 165, 166, 167, 169, 176, 181, 181, 181, 190, 191, 194, 197, 270, 270, 283, 289, 291, 302, 303, 317, 317, 330, 368, 509, 511, 949]}, "(0, 0, ζ)": {"ζ = 0": [0, 0, 0, 52, 52, 68, 68, 71, 71, 79, 79, 85, 88, 90, 92, 92, 108, 108, 111, 111, 127, 127, 135, 144, 152, 156, 171, 171, 177, 177, 179, 190, 191, 191, 191, 198, 198, 269, 272, 279, 289, 294, 305, 305, 319, 319, 342, 366, 511, 511, 959], "ζ = 1/2*": [22, 22, 34, 50, 50, 59, 59, 72, 72, 81, 81, 85, 88, 89, 96, 96, 106, 109, 109, 111, 126, 126, 135, 140, 155, 156, 166, 166, 179, 179, 180, 190, 191, 191, 191, 199, 199, 270, 272, 279, 282, 297, 305, 305, 318, 318, 338, 374, 510, 510, 957], "ζ = 1": [39, 39, 45, 45, 50, 50, 53, 72, 72, 82, 82, 84, 88, 89, 101, 101, 101, 108, 108, 111, 126, 126, 136, 139, 155, 157, 162, 162, 180, 180, 181, 189, 190, 192, 192, 199, 199, 270, 271, 276, 280, 299, 305, 305, 318, 318, 337, 379, 509, 509, 955]}}, "density_of_states": {"bin_width_cm-1": 50, "percent_of_modes": [6, 24, 17, 25, 0, 11, 9, 2, 0, 0, 4, 0, 0, 0, 0, 0, 0, 0, 0, 2]}, "mean_frequency_cm-1": 191, "mean_frequency_by_element_cm-1": {"K": 101, "Ru": 223, "O": 609, "Cl": 179}, "debye_temperature_of_the_mean_frequency_K": 367, "widest_gap_cm-1": 437, "branch_groups": [{"branches": 24, "range_cm-1": [0, 144], "kinetic_energy_percent": {"Cl": 45, "K": 45}}, {"branches": 13, "range_cm-1": [152, 201], "kinetic_energy_percent": {"Cl": 84}}, {"branches": 10, "range_cm-1": [269, 342], "kinetic_energy_percent": {"Cl": 78, "Ru": 21}}, {"branches": 1, "range_cm-1": [366, 379], "kinetic_energy_percent": {"Ru": 60, "Cl": 40}}, {"branches": 2, "range_cm-1": [509, 512], "kinetic_energy_percent": {"O": 86, "Ru": 12}}, {"branches": 1, "range_cm-1": [949, 959], "kinetic_energy_percent": {"O": 94}}], "zero_point_energy_meV_per_atom": 35.5, "vibrational_free_energy_meV_per_atom": {"50 K": 35, "100 K": 30, "200 K": 10, "298 K": -21, "600 K": -158, "1000 K": -397}, "vibrational_entropy_J_per_K_mol_atoms": {"50 K": 4.8, "100 K": 13.0, "200 K": 25.7, "298 K": 34.5, "600 K": 51.0, "1000 K": 63.5}, "isochoric_heat_capacity_J_per_K_mol_atoms": {"50 K": 8.2, "100 K": 15.3, "200 K": 20.9, "298 K": 22.7, "600 K": 24.3, "1000 K": 24.7}, "isochoric_specific_heat_at_298_K_J_per_g_K": 0.53, "mean_on_site_force_constant_N_per_m": {"K": 27, "Ru": 435, "O": 412, "Cl": 83}, "rms_displacement_along_one_axis_at_298_K_Å": {"K": 0.172, "Ru": 0.108, "O": 0.11, "Cl": 0.147}, "rms_displacement_along_one_axis_at_0_K_Å": {"K": 0.07, "Ru": 0.038, "O": 0.053, "Cl": 0.062}, "rms_displacement_by_axis_at_298_K_Å": {"K": {"c": 0.153, "perpendicular to c": 0.181}, "Ru": {"c": 0.101, "perpendicular to c": 0.112}, "O": {"c": 0.103, "perpendicular to c": 0.114}, "Cl": {"c": 0.148, "perpendicular to c": 0.146}}}, "structure": {"cell": {"a": 7.055, "c": 16.827}, "sites": [["K", "4c", 0, 0.5, 0], ["K", "4d", 0, 0.5, 0.25], ["Ru", "4e", 0, 0, 0.1059], ["O", "2a", 0, 0, 0], ["Cl", "4e", 0, 0, 0.2436], ["Cl", "16m", 0.2381, 0.2381, 0.114]], "relaxed_in": "r²SCAN+rVV10", "starting_structure": "a calculated one from the Materials Project"}, "ground_state": {"method": "r²SCAN+rVV10", "program": "dft", "energy_above_hull_meV_per_atom": 0, "magnetic_order": "none"}, "notes_on_the_results": {"notes": ["The zone's boundary is listed only where a wave doubles the cell. The softest mode there has 56% of its kinetic energy on Cl, 32% on Ru and 10% on K, and moves the atoms mostly perpendicular to c.", "The remaining notes are on the crystal's structure and ground state.", "At its size, the gap in r²SCAN+rVV10 is typically 20 to 40% too narrow, by our tests, and can be under half the real one."]}, "run_times": {"this_property": ["r²SCAN+rVV10 single point, 46 runs: from 12 s (17 atoms, 6×6×6 k-mesh) to 90 s (34 atoms, 108 k-points) on 16 vCPUs (AMD EPYC), summing to 49 min.", "r²SCAN DFPT permittivity and Born charges with their ground state (17 atoms, 147 k-points, further k-points of its own for the field's response): 31 s on 16 vCPUs (AMD EPYC).", "phonopy, phonon spectrum and thermal properties from given force constants (17 atoms): 8 s on 4 vCPUs (Intel Xeon).", "phonopy, phonon density of states from given force constants (17 atoms): 3 s on 4 vCPUs (Intel Xeon).", "phonopy, phonon dispersion from given force constants (17 atoms): 1 s on 4 vCPUs (Intel Xeon).", "Together these used 13 vCPU-hours."]}}